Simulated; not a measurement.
{"formula": "Sc4ZnC2Sb", "space_group": "P-6m2", "property": "orbital make-up of the electronic states", "method": {"name": "r²SCAN, with Löwdin's projections of the states", "program": "our DFT code", "known_error": "In our tests on 61 crystals, our DFT code and VASP agreed within 0.05 eV on a centre and 1 point on a share nine times in ten, but another choice of orbitals often changes a share by 10 to 60% of itself, and typically moves a centre by 0.1 eV, or by 0.3 for an early metal's d and 0.7 for a metal's p."}, "notes": ["Our DFT code projects the states on free atoms' orbitals, made orthogonal by Löwdin's method, and our own script averages over energy, so counts and shares are approximate.", "A shell's centre is the mean energy of the middle 80% of its filled states, over all its element's atoms, and its marks are the means around their 10% and 90% points. Its count includes its share of the bonds, so a formally empty shell has one too.", "In our tests against measurement (in arXiv:1505.05245 and arXiv:2007.11150), r²SCAN put the d states of Zn and Cd 1.6 to 3.2 eV too high.", "Energies are from the Fermi level, and states are counted down to −17 eV. A shell may have gaps between its marks, so its centre is a mean and needn't be a level. Weight in a distant band can pull a mark far out, and the centre too.", "Densities of states are of both spins, and are converged to about 5%, except beside narrow peaks and in dips. Those at the Fermi level are averaged over about 0.1 eV, so beside a steep edge they take in its tail.", "The rest of the states lies in shells that aren't named, such as most elements' outer s, or in no orbital, as between the atoms. Most metals' empty p shells aren't projected on, so their neighbours' counts and shares take in part of that weight.", "The d shell of Sc is wide enough to take in part of the neighbours' states, so its weight in the filled states and at the Fermi level can be too high.", "These states are calculated without spin–orbit coupling, which would split Sb 5p.", "The remaining notes are on the crystal's structure and ground state.", "r²SCAN can give a metal moments that are too large, or that the real one lacks, and can choose the wrong order."], "caution": "The crystal's structure or ground state is in some doubt; see the notes after the results.", "values": {"filled_shells": {"Sc 3d": {"electrons_per_atom": 1.8, "centre_eV": null, "lower_mark_eV": null, "upper_mark_eV": -0.6}, "Zn 3d": {"electrons_per_atom": 10.0, "centre_eV": -7.25, "lower_mark_eV": -7.4, "upper_mark_eV": -7.1}, "C 2p": {"electrons_per_atom": 3.5, "centre_eV": -2.3, "lower_mark_eV": -3.6, "upper_mark_eV": -1.6}, "Sb 5s": {"electrons_per_atom": 1.7, "centre_eV": -9.72, "lower_mark_eV": -11.7, "upper_mark_eV": -5.7}, "Sb 5p": {"electrons_per_atom": 3.6, "centre_eV": -3.24, "lower_mark_eV": null, "upper_mark_eV": -1.1}}, "states_at_the_fermi_level_per_eV_per_atom": 0.37, "mean_states_per_eV_per_atom_in_ranges_from_the_fermi_level": {"−1.5 to 0 eV": 0.26, "−0.3 to 0 eV": 0.26, "0 to 0.3 eV": 0.54, "0 to 1.5 eV": 0.52}, "shares_at_the_fermi_level_percent": {"Sc 3d": 71, "Sb 5p": 9, "C 2p": 2, "the rest": 17}, "states_at_the_fermi_level_per_eV_per_atom_of_its_element": {"Sc 3d": 0.53, "Zn 3d": 0.007, "C 2p": 0.031, "Sb 5s": 0.011, "Sb 5p": 0.26}}, "structure": {"cell": {"a": 3.384, "c": 14.125}, "sites": [["Sc", "2g", 0, 0, 0.3312], ["Sc", "2h", "1/3", "2/3", 0.1605], ["Zn", "1a", 0, 0, 0], ["C", "2i", "2/3", "1/3", 0.2474], ["Sb", "1d", "1/3", "2/3", 0.5]], "relaxed_in": "r²SCAN", "starting_structure": "a calculated one from the Open Quantum Materials Database"}, "ground_state": {"method": "r²SCAN", "program": "our DFT code", "energy_above_hull_meV_per_atom": 99, "magnetic_order": "ferromagnetic", "kind_of_order_is_decided_in_this_method": false}, "notes_on_the_results": {"notes": ["Part of Sc 3d lies far down, among the s bands, which pull its lower mark down to −7.3 eV, and can pull its centre too, which comes out at −2.36 eV, so neither is given as a value.", "Part of Sb 5p lies far down, among the s bands, which pull its lower mark down to −6.1 eV, so that isn't given as a value.", "Within 1.5 eV of the Fermi level the density of states, per eV and atom and averaged over about 0.1 eV, is highest (0.65) at +0.30 eV. Within 1.5 eV of the Fermi level it is lowest (0.11) at −1.40 eV.", "The remaining notes are on the crystal's structure and ground state.", "The magnetic order is undecided, since the lowest states are too close to rank with confidence."]}, "run_times": {"this_property": ["Our DFT code, r²SCAN single point with density of states (8 atoms, 432 k-points, 2,420-point k-mesh for the density of states, spin-polarised): 33 s on 16 vCPUs (AMD EPYC)."]}}